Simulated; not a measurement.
{"formula": "MgCdTi2O6", "space_group": "R3", "property": "orbital make-up of the electronic states", "method": {"name": "r²SCAN, with Löwdin's projections of the states", "program": "our DFT code", "known_error": "In our tests on 61 crystals, our DFT code and VASP agreed within 0.05 eV on a centre and 1 point on a share nine times in ten, but another choice of orbitals often changes a share by 10 to 60% of itself, and typically moves a centre by 0.1 eV, or by 0.3 for an early metal's d and 0.7 for a metal's p."}, "notes": ["Our DFT code projects the states on free atoms' orbitals, made orthogonal by Löwdin's method, and our own script averages over energy, so counts and shares are approximate.", "A shell's centre is the mean energy of the middle 80% of its filled states, over all its element's atoms, and its marks are the means around their 10% and 90% points. Its count includes its share of the bonds, so a formally empty shell has one too.", "What a shell has below the lowest energy that is counted, as in the 2s bands of N, O and F, is left out, so its count can be short.", "In our tests against measurement (in arXiv:1505.05245 and arXiv:2007.11150), r²SCAN put the d states of Zn and Cd 1.6 to 3.2 eV too high.", "Energies are from the valence-band top, and states are counted down to −12 eV, or −17 for Cd 4d. A shell may have gaps between its marks, so its centre is a mean and needn't be a level. Weight in a distant band can pull a mark far out, and the centre too.", "The shares of the highest filled and the lowest empty state are means over any states that are degenerate with them. Those within 0.3 eV can differ, since a flatter band nearby can outweigh that state.", "The rest of the states lies in shells that aren't named, such as most elements' outer s, or in no orbital, as between the atoms. Most metals' empty p shells aren't projected on, so their neighbours' counts and shares take in part of that weight.", "The remaining notes are on the crystal's structure and ground state.", "In a wide-gap oxide of Ti, V, Nb, Ta, Mo or W, the gap in r²SCAN is typically 0 to 15% below the measured edge of absorption, by our tests."], "values": {"filled_shells": {"Cd 4d": {"electrons_per_atom": 9.9, "centre_eV": -6.25, "lower_mark_eV": -6.5, "upper_mark_eV": -4.2}, "Ti 3d": {"electrons_per_atom": 2.0, "centre_eV": -2.87, "lower_mark_eV": -4.5, "upper_mark_eV": -1.1}, "O 2p": {"electrons_per_atom": 5.1, "centre_eV": -2.13, "lower_mark_eV": -4.3, "upper_mark_eV": -0.5}}, "shares_within_0.3_eV_of_the_valence_band_top_percent": {"O 2p": 89, "Cd 4d": 6, "Ti 3d": 3, "the rest": 2}, "shares_within_0.3_eV_of_the_conduction_band_bottom_percent": {"Ti 3d": 81, "O 2p": 11, "the rest": 8}, "shares_of_the_highest_filled_state_percent": {"O 2p": 90, "Cd 4d": 6, "Ti 3d": 3, "the rest": 1}, "shares_of_the_lowest_empty_state_percent": {"Ti 3d": 81, "O 2p": 8, "the rest": 10}}, "structure": {"cell": {"a": 5.163, "c": 14.255}, "sites": [["Mg", "3a", 0, 0, 0], ["Cd", "3a", 0, 0, 0.2787], ["Ti", "3a", 0, 0, 0.4959], ["Ti", "3a", 0, 0, 0.7899], ["O", "9b", 0.0108, 0.3579, 0.0694], ["O", "9b", 0.0724, 0.7228, 0.5575]], "relaxed_in": "r²SCAN", "starting_structure": "a calculated one, made by putting other elements into a structure from the Materials Project or the Crystallography Open Database and relaxing it with the learned potential PET-OMat"}, "ground_state": {"method": "r²SCAN", "program": "our DFT code", "energy_above_hull_meV_per_atom": 10, "magnetic_order": "none"}, "run_times": {"this_property": ["Our DFT code, r²SCAN single point with density of states (10 atoms, 6×6×6 k-mesh, 13×13×13 k-mesh for the density of states): 33 s on 16 vCPUs (Intel Xeon)."]}}